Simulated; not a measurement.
{"formula": "AgGa2", "space_group": "P4/mmm", "property": "optical response and colour of a metal", "method": {"name": "r²SCAN", "program": "dft", "known_error": "In our tests on 21 metals, its reflectance near 633 nm missed the measured one by 4 percentage points in the median, but by 19 to 28 in copper, TiN and AuAl₂, and in an earlier test by 38 in VN."}, "notes": ["The spectrum is that of independent particles, without local fields or spin–orbit coupling. The free electrons' damping isn't calculated, but taken as 0.1 eV. The transitions between bands are smeared by 0.1 eV, and their lifetimes, which would smooth peaks and dips, are left out.", "A reflectance is a flat surface's at normal incidence, and the colour is that of its mirror reflection in daylight. They and ε are means over polarisations. The film is free-standing and has that mean ε, and the sunlight is AM1.5G. The sphere is far smaller than the wavelength, and a value for a range is a mean over photon energy. The dip is the lowest clear local minimum from 390 to 750 nm, and its place is only rough.", "r²SCAN puts the filled d bands of Ag too high, so any transitions from them begin too low, in a true metal by some tenths of an eV.", "The lowest plasmon is taken as the first energy at which ε₁ rises through zero with an ε₂ under 2, or under 5 if that zero is sharp. The strongest peak of energy loss can lie far higher. Over 8 eV ε₁ often grazes zero, so the plasmon can be many eV wide, and another zero could have counted. Its energy hasn't been tested against measurement."], "caution": "The crystal's structure or ground state is in some doubt; see the notes after the results.", "structure": {"cell": {"a": 2.955, "c": 6.16}, "sites": [["Ag", "1a", 0, 0, 0], ["Ga", "2h", 0.5, 0.5, 0.2983]], "relaxed_in": "r²SCAN", "starting_structure": "a calculated one, made by putting other elements into a structure from the Materials Project or the Crystallography Open Database and relaxing it with the learned potential PET-OMat"}, "values": {"unscreened_plasma_energy_of_free_electrons_eV": 7.69, "least_unscreened_plasma_energy_over_polarisations_eV": 7.08, "polarisation_of_plasmon_and_onset": "across c", "lowest_plasmon_eV": 13.74, "interband_onset_eV": null, "reflectance_percent": {"450 nm": 73, "550 nm": 69, "633 nm": 67, "650 nm": 67}, "permittivity_at_633_nm": {"ε1": -12, "ε2": 25}, "dip_in_reflectance": {"wavelength_nm": 640, "reflectance_percent": 67}, "interband_ε2": {"0.5 eV": 22, "0.75 eV": 26, "1 eV": 41, "1.25 eV": 40, "1.5 eV": 34, "2 eV": 25, "3 eV": 12, "5 eV": 5.0}, "plasmonic_quality_−ε1/ε2_at_633_nm": 0.48, "colour_CIELAB": {"L*": 87, "a*": -1, "b*": -3, "C*": 3}, "sunlight_absorbed_by_an_opaque_piece_percent": 26, "daylight_through_a_10_nm_film_percent": 15, "width_of_hyperbolic_range_eV": 0.0, "absorption_of_a_small_sphere_in_water_um2_per_um3": {"400 to 700 nm": 10, "700 to 1350 nm": 3.2}, "mean_interband_ε2_from_800_to_2500_nm": 34}, "ground_state": {"method": "r²SCAN", "program": "dft", "energy_above_hull_meV_per_atom": 54, "magnetic_order": "none"}, "notes_on_the_results": {"notes": ["The free electrons' plasma energy is 7.69 eV (8.0 across c and 7.1 along c). The plasmon is given for light polarised across c, where the crystal conducts best. With the transitions between bands, the lowest plasmon lies at 13.74 eV, where that polarisation's ε₁ rises through zero and ε₂, with the free electrons' part, is 0.58.", "Up to 8 eV, the mean ε₂ of the transitions between bands has a local peak of 42 at 1.1 eV. For light polarised across c, the ε₂ of the transitions between bands is already over 1 at 0.3 eV, the lowest energy that is looked at, so no onset is given. A clear window, in which it stays under 1 just above the plasmon, is looked for only where the plasmon lies under 5 eV.", "At 633 nm, by axis, ε is −18 + 26i across c and −1.7 + 24i along c. Depending on the polarisation, it reflects 72% across c and 58% along c, a contrast of 14 points.", "The absorption of a small sphere of it in water has no strong, clear peak between 0.5 and 5 eV, but rises to 97 μm² per μm³ by 5 eV. The sphere's plasmon needs ε₁ near −3.5 and a small ε₂.", "The remaining notes are on the crystal's structure and ground state.", "Learned potentials relaxed some other structures of this formula and put them higher, and DFT didn't calculate them, so one may still be lower."]}, "run_times": {"this_property": ["r²SCAN single point with independent-particle optics (3 atoms, 1,152 k-points, 41 bands, k·p interpolation between the k-points): 31 s on 4 vCPUs (AMD EPYC)."]}}